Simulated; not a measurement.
{"fragment": "Ru(EtCp)2", "formula": "RuC14H18", "abbreviations": {"EtCp": "ethylcyclopentadienyl, C7H9"}, "face": "Ru(10-15)", "about": "Part of a network of reactions for the thermal atomic layer deposition of Ru on itself. The slab was cut from the crystal at rev-vdW-DF2's lattice (a = 2.711, c = 4.276 Å), and is 7.2 Å thick, with its lowest 50% of atoms held. It has narrow (0001) terraces, between steps of both close-packed sorts. In rev-vdW-DF2's tests of this slab with Cl, CO and an adatom, a finer k-mesh than the energies' moved an energy of adsorption by up to 0.01 eV (0.6%), a wider cell (where the site was the same) by 0.01 eV (0.6%), and more held layers by 0.13 eV (7.0%), where the percentages are of those energies' mean size.", "method": "Plane-wave PAW DFT. rev-vdW-DF2 made the structures and vibrations, from starts that learned potentials proposed, and r²SCAN+rVV10, optB88-vdW and RPBE are single points on those structures. optB88-vdW is close kin to rev-vdW-DF2, so their agreement shows little, and RPBE has no dispersion, so it binds large fragments too weakly. A star marks what is adsorbed. Each fragment is alone in its cell on a clean face, where a film that grows is crowded and rough. Energies are electronic, with no zero-point energy unless they say so. The slab is Ru100, with its lowest 50 atoms held, in a cell of 1.69 nm² by 25 Å, with a dipole correction. Its k-mesh is 2×2 shifted for structures and 2×2 shifted for energies, which are extrapolated from a Gaussian smearing of 0.2 eV. Each energy had a search for lower electronic states. rev-vdW-DF2's also tested for a magnet, and the other methods have spin only where it found one. Free molecules and solids were relaxed in rev-vdW-DF2 too, in cells and meshes of their own, and each method has one cutoff for them and the slab. Atoms count as bonded within 1.22 times the sum of their covalent radii plus 0.1 Å, and hollows of different stacking aren't told apart. Wavenumbers are with the slab held still, so by the reduced mass the stretch of a bond to one of its atoms is too low, by up to about half where that atom is much the lighter.", "search": "The learned potential PET-MAD relaxed 112 starts, which were made by bringing the free molecule down onto the face, so a form that lies behind a barrier isn't among them. It then tried 96 changes to the lowest. Another learned potential relaxed 144 more starts. DFT relaxed 5 of the proposed structures. Its state came from none of those searches' starts, but from a second search or a saddle's descent.", "known_errors": ["Against 9 binding energies of H, O and small molecules on Ru, Rh and Ir, derived from measurements, the mean absolute error was 0.33 eV (29% of the mean size) in rev-vdW-DF2, 0.49 (43%) in r²SCAN+rVV10, 0.33 (29%) in optB88-vdW and 0.29 (25%) in RPBE. In rev-vdW-DF2, all of them were too strong. RPBE's error is mostly that of NH₃ and two alkanes, which it binds too weakly or not at all. In rev-vdW-DF2, 7 differences between them of over 0.2 eV (0.61 on average) were 25% off, and 100% had the right sign. So rev-vdW-DF2 missed our pass mark (0.2 eV and 25%, with differences under 50% off and 85% right in sign). Trends between faces are barely tested. No measured case had a halogen, a precursor or a large ligand, or was on Mo or a compound.", "In all 26 whole reactions that were checked against tabulated enthalpies (of metal halides, carbonyls and RuO₄), all four methods put the way from the gaseous precursor to the film too far uphill, by a mean 1.6 to 1.9 eV a molecule (47% to 57% of the mean size). Their spread doesn't show this error, and how it's shared among the steps is unknown.", "A random 75 early fragments were searched again, about three times as hard and from another seed. In rev-vdW-DF2 that found a state over 0.1 eV lower (3% of a mean formation energy) in 6 of them, by at most 0.8 eV. The larger ones among them had had about 50 to 65 starts on PET-MAD, where later ones have 112."], "first_starts_that_became_something_else_on_PET-MAD": {"Ru(cyclo[C(CH2CH3)CHCCHCH])(EtCp)* + H*": 3, "Ru(cyclo[C(CH2CH3)CCHCHCH])(EtCp)* + H*": 2}, "adsorption_energy_eV": {"reaction": "Ru(EtCp)2(g) → Ru(EtCp)2*", "rev-vdW-DF2": -3.07, "r²SCAN+rVV10": -3.64, "optB88-vdW": -2.86, "RPBE": 0.29, "range": "3.93 eV, 159% of their mean size (0.78 eV without RPBE)", "signs": "differ, but only by RPBE's"}, "formation_energy_eV": {"reaction": "Ru(solid) + 14 CH4(g) → Ru(EtCp)2* + 19 H2(g)", "rev-vdW-DF2": 11.05, "r²SCAN+rVV10": 12.21, "optB88-vdW": 11.25, "RPBE": 16.29, "range": "5.24 eV, 41% of their mean size (1.16 eV without RPBE)", "signs": "agree"}, "desorption": {"about": "Whole, by detailed balance with an ideal gas, assuming that every collision sticks with no barrier, on 15 sites a nm². It may react sooner. The adsorbate's atoms vibrate harmonically on a rigid slab, with imaginary modes and those under 50 cm⁻¹ raised to that, which understates the entropy of what is loosely bound.", "°C": [200, 300, 400], "rev-vdW-DF2_zero_point_change_on_adsorbing_eV": -0.26, "free_energy_of_adsorption_at_10_Pa_eV": {"rev-vdW-DF2": [-1.93, -1.65, -1.38], "r²SCAN+rVV10": [-2.5, -2.22, -1.95], "optB88-vdW": [-1.72, -1.44, -1.17]}, "log10_rate_constant_per_s": {"rev-vdW-DF2": [-16.8, -10.9, -6.7], "r²SCAN+rVV10": [-22.9, -15.9, -11.0], "optB88-vdW": [-14.6, -9.0, -5.1], "range": [8.3, 6.9, 5.9]}, "unbound_at_this_structure_or_too_weakly_bound_for_a_rate_in": ["RPBE"]}, "in_rev-vdW-DF2": {"bonded": "Ru to 5 Ru; C to 1 Ru (×3); C to 2 Ru (×2); H to 1 Ru", "bonds_to_the_slab_Å": {"Ru1–Ru(s)": [2.68, 2.72, 2.83, 2.89, 2.92], "C25–Ru(s)": [2.46], "C26–Ru(s)": [2.11], "C28–Ru(s)": [2.29, 2.48], "C30–Ru(s)": [2.23], "C32–Ru(s)": [2.24, 2.27], "H33–Ru(s)": [1.89]}, "own_bonds_Å": {"C2–C6": 1.52, "Ru1–C9": 2.3, "C6–C9": 1.5, "Ru1–C10": 2.28, "C9–C10": 1.44, "Ru1–C12": 2.26, "C10–C12": 1.43, "Ru1–C14": 2.23, "C12–C14": 1.43, "Ru1–C16": 2.25, "C9–C16": 1.44, "C14–C16": 1.44, "C18–C22": 1.53, "C22–C25": 1.5, "C25–C26": 1.46, "C26–C28": 1.45, "Ru1–C30": 2.32, "C28–C30": 1.48, "Ru1–H31": 1.89, "C30–H31": 1.14, "C25–C32": 1.46, "C30–C32": 1.51, "C32–H33": 1.17}, "bader_charge_e": -0.53, "bader_charges_e": {"Ru1": 0.32, "C2": 0.02, "C6": 0.06, "C9": -0.06, "C10": -0.1, "C12": -0.09, "C14": -0.13, "C16": -0.11, "C18": 0.02, "C22": 0.05, "C25": -0.09, "C26": -0.15, "C28": -0.17, "C30": -0.25, "C32": -0.21}, "work_function_eV": {"clean": 4.87, "with_it": 3.75}, "d_band_centre_of_the_bonded_atoms_when_clean_eV": -1.45, "largest_move_of_a_slab_atom_Å": 0.17, "wavenumbers_cm-1": "44 58 62 65 89 95 99 107 114 124 151 164 179 190 222 234 243 268 291 303 311 343 364 412 432 501 535 546 581 613 621 671 719 736 745 748 770 789 806 819 858 864 867 884 886 936 962 968 971 991 1003 1016 1022 1028 1041 1048 1085 1132 1166 1174 1205 1214 1223 1232 1252 1285 1286 1309 1329 1332 1334 1351 1352 1361 1365 1374 1432 1436 1440 1442 1451 2218 2458 2630 2758 2883 2896 2912 2924 2932 2971 2997 3011 3013 3023 3049 3060 3112 3144", "poses_and_their_eV_above_it_on_the_structures_mesh": [["Ru to 5 Ru; C to 1 Ru (×3); C to 2 Ru (×2); H to 1 Ru", 0.0], ["Ru to 5 Ru; C to 1 Ru (×4); C to 2 Ru", 0.24], ["Ru to 3 Ru; C to 1 Ru (×5)", 0.26], ["Ru to 3 Ru; C to 1 Ru (×5)", 0.38]], "structure_Å": "Ru1 0.00 0.00 0.94; C2 -3.17 -0.81 3.28; H3 -3.32 -0.16 2.40; H4 -4.13 -1.29 3.52; H5 -2.89 -0.17 4.14; C6 -2.10 -1.86 2.99; H7 -2.43 -2.51 2.15; H8 -2.00 -2.55 3.86; C9 -0.74 -1.33 2.67; C10 -0.15 -0.14 3.21; H11 -0.67 0.60 3.82; C12 1.22 -0.07 2.84; H13 1.94 0.69 3.14; C14 1.50 -1.23 2.04; H15 2.50 -1.58 1.74; C16 0.29 -2.00 1.94; H17 0.22 -2.99 1.48; C18 -3.68 4.22 3.12; H19 -4.60 4.68 3.53; H20 -2.85 4.44 3.80; H21 -3.83 3.12 3.11; C22 -3.41 4.75 1.71; H23 -4.34 4.55 1.12; H24 -3.32 5.85 1.70; C25 -2.18 4.12 1.12; C26 -0.89 4.47 1.72; H27 -0.81 5.25 2.48; C28 -0.04 3.30 1.70; H29 0.75 3.15 2.45; C30 -0.77 2.19 1.06; H31 -1.04 1.34 1.78; C32 -2.10 2.75 0.63; H33 -3.00 2.10 1.02; Ru(s) -0.82 1.38 -1.50; Ru(s) 0.48 -1.00 -1.50; Ru(s) -2.13 -0.85 -0.72; Ru(s) 1.12 2.46 -0.08; Ru(s) 2.48 0.12 -0.16; Ru(s) -2.13 3.83 -1.33; Ru(s) 0.01 4.99 -0.10; Ru(s) -3.47 1.53 -0.72"}, "notes_on_the_results": {"doubts": ["It has a ring that lies on the slab, and holds its Ru by only one carbon, so it's well on the way to splitting."]}, "run_times": ["a search for a fragment's poses with the learned potential PET-MAD (133 atoms): 1,521 s on 16 vCPUs (AMD EPYC).", "relaxations with a learned potential, and not DFT (133 atoms): 41 s on one shared H100.", "rev-vdW-DF2 relaxation of a slab, 6 runs (100 to 133 atoms): 60 to 2,438 s each on 16 vCPUs (AMD EPYC, Intel Xeon).", "rev-vdW-DF2 single point on a slab, with a search for lower electronic states, 3 runs (100 to 133 atoms): 44 to 819 s each on 16 vCPUs (AMD EPYC, Intel Xeon).", "r²SCAN+rVV10 single point on a slab, with a search for lower electronic states, 2 runs (100 to 133 atoms): 226 to 683 s each on 16 vCPUs (AMD EPYC, Intel Xeon).", "optB88-vdW single point on a slab, with a search for lower electronic states, 2 runs (100 to 133 atoms): 54 to 112 s each on 16 vCPUs (AMD EPYC).", "RPBE single point on a slab, with a search for lower electronic states, 2 runs (100 to 133 atoms): 59 to 66 s each on 16 vCPUs (AMD EPYC, Intel Xeon).", "rev-vdW-DF2 force constants of an adsorbate by finite differences in the DFT code, 6 runs (133 atoms): 1,430 to 4,593 s each on 16 vCPUs (AMD EPYC, Intel Xeon)."]}